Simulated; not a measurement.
{"formula": "Bi4O5Br2", "space_group": "P2_1", "property": "band gap", "method": {"name": "HSE06, without phonons or spin–orbit coupling, but for the values that name the coupling", "program": "dft", "known_error": "In our tests on 56 compounds of Tl, Pb or Bi, HSE06 without spin–orbit coupling missed the measured gap by 0.5 eV on average, and was usually too wide."}, "notes": ["HSE06's band edges were sought on its k-mesh, at points where the ground state's bands lie at or near their edges, and where its own levels pointed to a narrower gap. So a place that symmetry doesn't fix is usually taken from those bands, and is only rough.", "The change that spin–orbit coupling makes to the gap is from HSE06 made self-consistent with it.", "HSE06's band edges weren't searched for again with the coupling, so its gap with that may really be narrower.", "In our tests on 16 gaps under 4 eV, HSE06 with the coupling was 0.2 eV narrower than measured on average, and it can be 1 eV narrower in an ionic crystal.", "Coordinates of k are in the reciprocal axes of the conventional cell."], "caution": "The crystal's structure or ground state is in some doubt; see the notes after the results.", "structure": {"cell": {"a": 10.986, "b": 5.661, "c": 14.647, "beta": 98.23}, "sites": [["Bi", "2a", 0.0659, 0, 0.2185], ["Bi", "2a", 0.0961, 0.0262, 0.9558], ["Bi", "2a", 0.144, 0.9175, 0.6964], ["Bi", "2a", 0.2241, 0.4384, 0.3707], ["Bi", "2a", 0.2341, 0.4694, 0.1156], ["Bi", "2a", 0.288, 0.42, 0.849], ["Bi", "2a", 0.4074, 0.9293, 0.2937], ["Bi", "2a", 0.4226, 0.9269, 0.5428], ["O", "2a", 0.0423, 0.3701, 0.2907], ["O", "2a", 0.0772, 0.7065, 0.0898], ["O", "2a", 0.0805, 0.205, 0.0955], ["O", "2a", 0.1517, 0.1658, 0.804], ["O", "2a", 0.1526, 0.668, 0.8041], ["O", "2a", 0.1946, 0.3809, 0.964], ["O", "2a", 0.2481, 0.6905, 0.2635], ["O", "2a", 0.252, 0.1778, 0.2601], ["O", "2a", 0.4238, 0.686, 0.4204], ["O", "2a", 0.4219, 0.1674, 0.4198], ["Br", "2a", 0.1143, 0.9008, 0.4449], ["Br", "2a", 0.2835, 0.4218, 0.6188], ["Br", "2a", 0.3732, 0.9064, 0.0552], ["Br", "2a", 0.4484, 0.9228, 0.7741]], "relaxed_in": "r²SCAN", "starting_structure": "a measured one from the Crystallography Open Database"}, "values": {"band_gap_eV": 3.68, "gap_type": "indirect", "valence_top_at": "near k = (0, 0.4, 0)", "conduction_bottom_at": "zone-boundary point k = (0.5, 0, −0.5)", "least_direct_gap_eV": 3.75, "least_direct_gap_at": "zone-boundary point k = (0.5, 0, −0.5)", "band_gap_with_spin_orbit_eV": 3.29, "least_direct_gap_with_spin_orbit_eV": 3.35}, "measured": ["Measured on Bi4O5Br2 (monoclinic, P21): band gap 2.27 eV (powder, nanostructure, UV-Vis diffuse reflectance)."], "ground_state": {"method": "r²SCAN", "program": "dft", "energy_above_hull_meV_per_atom": 0, "band_gap_eV": 3.12, "band_gap_with_spin_orbit_eV": 2.73, "magnetic_order": "none"}, "notes_on_the_results": {"notes": ["The remaining notes are on the crystal's structure and ground state.", "The ground state's band edges weren't searched for again with spin–orbit coupling, so its gap with that may be too wide."]}, "run_times": {"this_property": ["HSE06 single point with band energies, 2 runs (44 atoms): 42 s (6 k-points, bands at 2 k-points) and 73 s (8 k-points, bands at 5 k-points) on 32 vCPUs (AMD EPYC).", "HSE06+SOC single point with band energies (44 atoms, 6 k-points, bands at 2 k-points): 7.4 min on 32 vCPUs (AMD EPYC).", "Together these used 5.0 vCPU-hours."]}}